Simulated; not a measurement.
{"formula": "Dy", "space_group": "P6_3/mmc", "property": "relaxed structure and ground state", "method": {"name": "r²SCAN+rVV10", "program": "our DFT code", "in_general": "The crystal is relaxed with density functional theory in our DFT code, a plane-wave PAW code, using r²SCAN+rVV10, with spin. That is r²SCAN, a meta-GGA functional, with the nonlocal rVV10 term for dispersion forces. DFT starts from a learned potential's guess (PET-MAD or PET-OMat) where that lies near the starting structure, and from the starting structure too where the guess goes far. A few collinear magnetic orders are tried wherever a moment survives, and the relaxation keeps the starting symmetry unless such an order lowers it. All this is at 0 K, for perfectly ordered crystals, without zero-point energy, spin–orbit coupling or a Hubbard U.", "caveats": ["The steps are smaller in alloys. The energy above competing phases mostly cancels these steps. A frozen 4f shell overstates the lanthanides' contraction. In our r²SCAN tests against measured cells, insulators' volumes were typically 2% too large with Pr or Nd and 1 to 2% too small with Dy to Tm, against 0.5% too large with Y, La or Lu.", "Our PAW files hold the 4f electrons of Dy in the core, as those of a trivalent ion, so its 4f moments and levels are left out unless a method treats that shell by name."]}, "notes": ["Dy is calculated as trivalent, with its 4f electrons held in the core, so their moment and levels are left out. Its PAW file is pslibrary's, regenerated by Quantum ESPRESSO 7.5's atomic code with an added f projector that was set by agreement with VASP."], "caution": "Some of these results are doubtful; see the notes after them.", "structure": {"cell": {"a": 3.578, "c": 5.709}, "sites": [["Dy", "2c", "1/3", "2/3", 0.25]], "relaxed_in": "r²SCAN+rVV10", "starting_structure": "a measured one from the Crystallography Open Database", "before_relaxation": {"space_group": "P6_3/mmc", "cell": {"a": 3.59, "c": 5.647}, "sites": [["Dy", "2c", "1/3", "2/3", 0.25]]}}, "values": {"volume_Å3_per_atom": 31.65, "density_g_per_cm3": 8.53, "formation_energy_eV_per_atom": 0.0, "band_gap_eV": 0.0, "magnetic_order_without_4f_moments": "ferromagnetic", "net_spin_moment_without_4f_moments_μB_per_formula_unit": 0.59, "largest_atomic_spin_moment_without_4f_moments_μB": 0.34}, "measured": ["Measured at an unlisted temperature: a = 3.590 Å and c = 5.647 Å (Spedding et al., Acta Crystallographica, 1956; COD 9010993). The relaxed volume is 0.4% larger."], "notes_on_the_results": {"notes": ["Relaxed Dy: space group P6_3/mmc, 2 atoms in the primitive cell, 31.65 Å³ per atom, 8.53 g/cm³", "Neighbours: Dy has 12 Dy (6 at 3.52 and 6 at 3.58 Å) [anticuboctahedron].", "Formation energy: 0.000 eV per atom, from hcp Dy (space group P6_3/mmc, with weak ferromagnetic 5d moments in r²SCAN+rVV10; another order or stacking of that metal may lie slightly lower).", "Holding 4f in the core leaves false steps in formation energy. Beyond La's own error against measurement, our sesquioxides in plain r²SCAN are bound too weakly by 0.4 eV for each Pr, 0.25 for Nd and 0.1 for Sm, and too strongly for Dy, Ho and Tm. The steps are smaller in alloys. The energy above competing phases mostly cancels these steps. A frozen 4f shell overstates the lanthanides' contraction. In our r²SCAN tests against measured cells, insulators' volumes were typically 2% too large with Pr or Nd and 1 to 2% too small with Dy to Tm, against 0.5% too large with Y, La or Lu.", "Magnetism: undecided, since the lowest states are too close to rank with confidence. One has opposed spins and no net moment, and the results here are for another, which is ferromagnetic, with a net moment of 0.59 μB per formula unit (μ₀M = 0.217 T). The moments within atomic spheres, whose radii are about 0.4 of each atom's shortest bond and so grow with it, are Dy 0.34 μB. DFT often gives a metal weak moments that the real one lacks, so these may not be real. Dy's 4f moment is left out, since its 4f electrons are held in the core.", "This is the lowest state found from seven collinear starts. On the structure relaxed from parallel spins, rougher runs with fewer k-points give the states these energies in meV per Dy, by the share of Dy–Dy pairs that are opposed: parallel, 0; half at 3.52 Å (0.2 μB on Dy), +1.1; no moments, +22. With each relaxed and with the full k-points, the best other state lies within 0.1 meV per Dy of it.", "Band gap (r²SCAN+rVV10): none, so it is a metal. The density of states at the Fermi level, averaged over about 0.1 eV, is 0.87 per eV per atom. Its spin polarisation is 0%."], "on_the_method": {"caveats": ["Holding 4f in the core leaves false steps in formation energy. Beyond La's own error against measurement, our sesquioxides in plain r²SCAN are bound too weakly by 0.4 eV for each Pr, 0.25 for Nd and 0.1 for Sm, and too strongly for Dy, Ho and Tm."]}}, "run_times": {"this_calculation": ["Our DFT code, r²SCAN+rVV10 single point (2 atoms, 196 k-points, spin-polarised): 7 s on 4 vCPUs (AMD EPYC).", "Our DFT code, r²SCAN+rVV10 single point, 13 runs: from 3 s (2 atoms, 1,152 k-points, light settings) to 2.1 min (4 atoms, 576 k-points, spin-polarised, light settings) on 16 vCPUs (Intel Xeon), summing to 7.3 min.", "Our DFT code, r²SCAN+rVV10 relaxation, 8 runs (spin-polarised): from 31 s (2 atoms, 1,764 k-points, 4 steps) to 2.2 min (4 atoms, 2,166 k-points, 4 steps) on 16 vCPUs (Intel Xeon), summing to 11 min.", "Our DFT code, r²SCAN+rVV10 single point with band energies (2 atoms, 4,332 k-points, bands at 259 k-points, spin-polarised): 35 s on 16 vCPUs (Intel Xeon).", "Together these used 5.0 vCPU-hours."]}}